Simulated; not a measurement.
{"formula": "NbCoGa", "space_group": "P-62m", "property": "Bader charges", "method": {"name": "r²SCAN, with Bader's analysis of the density", "program": "our DFT code", "known_error": "In our tests on over 100 crystals, our DFT code's and VASP's mean charges of an element differed by 0.01 e in the median, and by about 0.3 e at most, in perchlorates, where our DFT code's match a calculation with all the electrons."}, "notes": ["Sites are numbered by element in the order of the structure's list, and are given only where an element's atoms differ by 0.05 e or more.", "A Bader charge is not an oxidation state: in a salt it's usually smaller, and in an alloy it also counts how the atoms share the space.", "Our own script averages the atoms' charges, and gives any maximum of the density on a bond between two like atoms of a non-metal or metalloid to those atoms.", "Electrons between the atoms, as in an electride, count as an atom's unless the density has a maximum there.", "The remaining notes are on the crystal's structure and ground state.", "r²SCAN puts the magnetic metals Cr, Fe and Co too low in energy beside many of their compounds, so one that has been made can seem unstable, most of all where that element is among its competing phases.", "r²SCAN can give a metal moments that are too large, or that the real one lacks, and can choose the wrong order."], "structure": {"cell": {"a": 6.924, "c": 3.061}, "sites": [["Nb", "3f", 0.3866, 0, 0], ["Co", "1a", 0, 0, 0], ["Co", "2d", "1/3", "2/3", 0.5], ["Ga", "3g", 0.7245, 0, 0.5]], "relaxed_in": "r²SCAN", "starting_structure": "a calculated one from the Alexandria database"}, "values": {"mean_charges_e": {"Nb": 1.04, "Co": -0.82, "Ga": -0.22}, "charges_of_unlike_sites_e": {"Co1": -0.69, "Co2": -0.89}, "mean_basin_volumes_Å3": {"Nb": 14.2, "Co": 14.0, "Ga": 14.2}}, "ground_state": {"method": "r²SCAN", "program": "our DFT code", "energy_above_hull_meV_per_atom": 56, "magnetic_order": "ferromagnetic"}, "run_times": {"this_property": ["Our DFT code, r²SCAN single point with Bader charges (9 atoms, 784 k-points, spin-polarised): 2.5 min on 4 vCPUs (AMD EPYC)."]}}